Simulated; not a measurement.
{"formula": "CsCo2MnBr8", "space_group": "R-3", "property": "band gap", "method": {"name": "HSE06, without phonons or spin–orbit coupling", "program": "dft", "known_error": "In our tests HSE06 and r²SCAN disagreed on which magnets are half-metals, as on Co₂MnSi and Co₂FeSi, and we have no test of one spin's gap against measurement."}, "notes": ["HSE06 exaggerates a metal's splitting of the spins, and can make a half-metal of one that really has no such gap, or no moments.", "The calculation keeps the crystal's symmetry, so it could miss a gap that needs orbitals or charges to order, or atoms to pair.", "The remaining notes are on the crystal's structure and ground state.", "r²SCAN+U+rVV10 can choose the wrong magnetic order, or give one to a crystal that really has none."], "caution": "The crystal's structure or ground state is in some doubt; see the notes after the results.", "structure": {"cell": {"a": 6.581, "c": 28.413}, "sites": [["Cs", "3a", 0, 0, 0], ["Co", "6c", 0, 0, 0.2439], ["Mn", "3b", 0, 0, 0.5], ["Br", "6c", 0, 0, 0.3271], ["Br", "18f", -0.0208, 0.3134, 0.4462]], "relaxed_in": "r²SCAN+U+rVV10 (U = 2.3 eV on Co and 1.7 eV on Mn)", "starting_structure": "a calculated one from the Alexandria database"}, "values": {"band_gap_eV": 0.0, "gap_of_one_spin_eV": 4.56, "sizes_of_the_largest_moments_within_atomic_spheres_μB": {"Mn": 4.34, "Co": 2.63, "Br": 0.13}}, "ground_state": {"method": "r²SCAN+U+rVV10", "program": "dft", "energy_above_hull_meV_per_atom": 82, "band_gap_eV": 0.0, "magnetic_order": "ferrimagnetic"}, "notes_on_the_results": {"notes": ["It is a half-metal in HSE06: the majority spin has a gap of 4.56 eV, with the Fermi level about 0.3 eV above the gap's lower edge.", "In r²SCAN+U+rVV10 it is a half-metal too.", "The remaining notes are on the crystal's structure and ground state.", "The ground state's Fermi level lies about 0.2 eV below a gap of about 2.6 eV, with 1 hole between them for every 12 atoms.", "The crystal comes out as a metal with its U, which suits insulators: a U favours moments, and an order of charges or orbitals that would open a gap can be missed."]}, "run_times": {"this_property": ["HSE06 single point with band energies (12 atoms, 49 k-points, bands at 8 k-points, spin-polarised): 86 s on 16 vCPUs (Intel Xeon).", "HSE06 single point with band energies (12 atoms, 49 k-points, bands at 8 k-points, spin-polarised): 23 s on 32 vCPUs (AMD EPYC).", "PBEsol+U single point, 2 runs (12 atoms, 16 k-points, spin-polarised): 15 to 16 s each on 4 vCPUs (Intel Xeon).", "PBEsol+U search for the lowest filling of the orbitals (12 atoms, 16 k-points, spin-polarised, light settings): 37 s on 4 vCPUs (Intel Xeon).", "Together these used 40 vCPU-minutes."]}}